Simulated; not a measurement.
{"formula": "Ba2CdAsP", "space_group": "Cmc2_1", "property": "orbital make-up of the electronic states", "method": {"name": "r²SCAN+rVV10, with Löwdin's projections of the states", "program": "our DFT code", "known_error": "In our tests on 61 crystals, our DFT code and VASP agreed within 0.05 eV on a centre and 1 point on a share nine times in ten, but another choice of orbitals often changes a share by 10 to 60% of itself, and typically moves a centre by 0.1 eV, or by 0.3 for an early metal's d and 0.7 for a metal's p."}, "notes": ["Our DFT code projects the states on free atoms' orbitals, made orthogonal by Löwdin's method, and our own script averages over energy, so counts and shares are approximate.", "A shell's centre is the mean energy of the middle 80% of its filled states, over all its element's atoms, and its marks are the means around their 10% and 90% points. Its count includes its share of the bonds, so a formally empty shell has one too.", "In our tests against measurement (in arXiv:1505.05245 and arXiv:2007.11150), r²SCAN put the d states of Zn and Cd 1.6 to 3.2 eV too high.", "Energies are from the valence-band top, and states are counted down to −17 eV. A shell may have gaps between its marks, so its centre is a mean and needn't be a level. Weight in a distant band can pull a mark far out, and the centre too.", "The shares of the highest filled and the lowest empty state are means over any states that are degenerate with them. Those within 0.3 eV can differ, since a flatter band nearby can outweigh that state.", "The empty d shell of Ba is projected on for the shares, and not for the counts.", "The d shell of Ba is wide enough to take in part of the neighbours' states, so its weight in the filled states can be too high.", "These states are calculated without spin–orbit coupling, which would split Ba 5p."], "caution": "Some of these results are doubtful; see the notes after them.", "structure": {"cell": {"a": 4.523, "b": 17.112, "c": 8.079}, "sites": [["Ba", "4a", 0, 0.0414, 0], ["Ba", "4a", 0, 0.2073, 0.3437], ["Cd", "4a", 0, 0.4043, 0.149], ["As", "4a", 0, 0.4391, 0.8019], ["P", "4a", 0, 0.1701, 0.7258]], "relaxed_in": "r²SCAN+rVV10", "starting_structure": "a calculated one, made by putting other elements into a structure from the Materials Project or the Crystallography Open Database and relaxing it with the learned potential PET-OMat"}, "values": {"filled_shells": {"Ba 5p": {"electrons_per_atom": 6.0, "centre_eV": -13.13, "lower_mark_eV": -13.5, "upper_mark_eV": -12.3}, "Cd 4d": {"electrons_per_atom": 10.0, "centre_eV": -8.6, "lower_mark_eV": -9.3, "upper_mark_eV": -8.1}, "As 4s": {"electrons_per_atom": 1.8, "centre_eV": -9.44, "lower_mark_eV": -10.9, "upper_mark_eV": -7.7}, "As 4p": {"electrons_per_atom": 4.8, "centre_eV": -1.29, "lower_mark_eV": -3.4, "upper_mark_eV": -0.6}, "P 3p": {"electrons_per_atom": 4.8, "centre_eV": -1.6, "lower_mark_eV": -4.0, "upper_mark_eV": -0.8}}, "shares_within_0.3_eV_of_the_valence_band_top_percent": {"As 4p": 64, "P 3p": 16, "Ba 5d": 15, "Cd 4d": 1, "the rest": 4}, "shares_within_0.3_eV_of_the_conduction_band_bottom_percent": {"Ba 5d": 36, "As 4p": 8, "P 3p": 8, "As 4s": 5, "the rest": 43}, "shares_of_the_highest_filled_state_percent": {"As 4p": 71, "P 3p": 14, "Ba 5d": 11, "Cd 4d": 1, "the rest": 3}, "shares_of_the_lowest_empty_state_percent": {"Ba 5d": 22, "As 4p": 9, "As 4s": 8, "P 3p": 2, "the rest": 60}}, "ground_state": {"method": "r²SCAN+rVV10", "program": "our DFT code", "energy_above_hull_meV_per_atom": 0, "magnetic_order": "none"}, "notes_on_the_results": {"notes": ["The highest energy at which Ba 5p holds most of the states is −12.71 eV, and the next band begins 2.60 eV above that.", "The rest of the states lies in shells that aren't named, such as most elements' outer s, or in no orbital, as between the atoms. At the conduction-band bottom it is so large that the named shells are a poor description. Most metals' empty p shells aren't projected on, so their neighbours' counts and shares take in part of that weight.", "The remaining notes are on the crystal's structure and ground state.", "At its size, the gap in r²SCAN+rVV10 is typically 20 to 40% too narrow, by our tests, and can be under half the real one."]}, "run_times": {"this_property": ["Our DFT code, r²SCAN+rVV10 single point with density of states, 2 runs (10 atoms, 196 k-points, 1,183-point k-mesh for the density of states): 39 s to 2.1 min each on 16 vCPUs.", "Of these, the runs added for the analysis of the shells (methods run: r²SCAN+rVV10) used 34 vCPU-minutes.", "Of these, the runs added for the analysis of the band edges (methods run: r²SCAN+rVV10) used 10 vCPU-minutes.", "A calculation may also rest on runs that weren't added for it."]}}